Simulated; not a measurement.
{"formula": "Cd2CoF6", "space_group": "P4_2/mnm", "property": "magnetic ground state among collinear orders", "method": {"name": "r²SCAN+U (U = 2.3 eV on Co)", "program": "dft", "known_error": "On oxides and halides with a U in our tests, it told rightly whether a magnet has a net moment or is an antiferromagnet in 158 of 184, missed measured ordered moments by 0.3 μB on average, and gave an order to 10 of 11 that really have none. Its competing phases and elements may have used any of our builds. Put on one zero, their energies agreed within 0.13 meV per atom in nine of ten, but about one magnetic run in fifty ended in another state."}, "notes": ["The moments are spins alone, and a site's is that within a sphere whose radius is about 0.4 of its atom's shortest bond.", "In our tests on five chlorides and bromides, the gap in r²SCAN with a U was up to 1.5 eV too narrow. We have tested no fluoride, whose gap may be several eV too narrow."], "caution": "Some of these results are doubtful; see the notes after them.", "structure": {"cell": {"a": 4.967, "c": 10.204}, "sites": [["Cd", "4e", 0, 0, 0.3341], ["Co", "2a", 0, 0, 0], ["F", "4f", 0.2896, 0.2896, 0], ["F", "8j", 0.3134, 0.3134, 0.3442]], "relaxed_in": "r²SCAN+U (U = 2.3 eV on Co)", "starting_structure": "a calculated one from the Alexandria database"}, "values": {"magnetic_order": "antiferromagnetic", "kind_of_order_is_decided_in_this_method": false, "net_moment_μB_per_formula_unit": 0.0, "site_moments_μB": {"Co": [2.65, -2.65]}, "list_of_orders": [{"order": "the ground state's order (spins opposed in half of the Co–Co pairs at 4.97 Å and half at 6.19 Å)", "energy_meV_per_magnetic_atom": -0.3}, {"order": "spins opposed in all of the Co–Co pairs at 4.97 Å and half at 6.19 Å", "energy_meV_per_magnetic_atom": -0.2}, {"order": "parallel spins", "energy_meV_per_magnetic_atom": 0}, {"order": "spins opposed in none of the Co–Co pairs at 4.97 Å and half at 6.19 Å", "energy_meV_per_magnetic_atom": 0.1}]}, "ground_state": {"method": "r²SCAN+U", "program": "dft", "energy_above_hull_meV_per_atom": 38}, "notes_on_the_results": {"notes": ["By their coarse meshes of k-points, the list's energies can be several meV off.", "The lowest orders that were compared lie within 1 meV per magnetic atom of each other, so in this method the crystal would order only below about 10 K, if at all, unless other pairs of spins couple more strongly.", "The magnetic order is undecided, since the lowest states are too close to rank with confidence. One of them has a net moment of 3.0 μB per formula unit, and the values are for another. Spins are opposed in half of the Co–Co pairs at 4.97 Å and in half at 6.19 Å. The spins form (100) layers 2.5 Å apart, two up and two down.", "This is the lowest state found from six collinear starts. The list's distances and energies, per Co, are from rougher runs with fewer k-points, on the structure relaxed from parallel spins. With the full k-points, and relaxed only where that promised a gain, this state lies 0.3 meV per Co below parallel spins. Relaxing this order promised next to no gain, so its structure is the one to which the parallel start relaxed. The gap depends on the order: in r²SCAN+U and on the same k-points, another state, with a net moment of 3.0 μB per formula unit, has a gap that is 0.08 eV narrower. The list leaves out further states, from +0.2 up.", "The electrons with a U may settle in several states, and this is the lowest that a search found in this cell."]}}